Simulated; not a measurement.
{"formula": "Ni6ZnB3", "space_group": "Cmc2_1", "property": "relaxed structure and formation energy", "method": {"name": "r²SCAN", "program": "dft", "known_error": "On alloys and other crystals with few anions or none in our tests, it missed measured formation enthalpies by 0.05 eV per atom and volumes by 1.5% on average. Its competing phases and elements may have used any of our builds. Put on one zero, their energies agreed within 0.13 meV per atom in nine of ten, but about one magnetic run in fifty ended in another state."}, "notes": ["A learned potential took the relaxation's first steps, and DFT finished it. No distortion of lower symmetry was looked for, except any that an order of spins or orbitals brings, so the crystal may be unstable against one.", "The hull is built from a list of measured and predicted phases of these elements, in the same method. Most of those were relaxed by a learned potential and then loosely by DFT, which in a few left the potential's cell as it was.", "In our tests the cohesive energies of 22 transition metals missed by 0.4 eV per atom on average, and a compound carries its elements' errors in proportion.", "The states at the Fermi level are averaged over about 0.1 eV.", "A label such as Ni1 counts that element's sites, in the structure's order.", "Our list of phases has no other structure of this formula, so none was compared."], "values": {"formation_energy_eV_per_atom": -0.204, "energy_above_hull_meV_per_atom": 83, "cohesive_energy_eV_per_atom": 5.0, "band_gap_eV": 0.0, "states_at_fermi_level_per_eV_per_atom": 0.37, "unenhanced_sommerfeld_coefficient_mJ_per_K2_per_mol_of_atoms": 0.86, "density_g_per_cm3": 7.84, "volume_Å3_per_atom": 9.53, "magnetic_order": "none", "dimensions_of_bonding": 3, "is_polar": true, "nearest_neighbours_Å": {"Ni–B": 1.94, "Zn–B": 2.24}, "neighbours": {"Ni1": "4 B (2 at 2.08 and 2 at 2.31 Å), 6 Ni at 2.48 to 2.67 Å and 1 Zn at 2.82 Å", "Ni2": "3 B (1 at 1.94 and 2 at 1.95 Å), 8 Ni at 2.37 to 2.63 Å and 1 Zn at 2.39 Å", "Ni3": "4 B (1 at 2.01, 1 at 2.02 and 2 at 2.07 Å), 8 Ni at 2.44 to 2.68 Å and 1 Zn at 2.70 Å", "Ni4": "3 B (1 at 2.02, 1 at 2.08 and 1 at 2.19 Å), 7 Ni at 2.37 to 2.73 Å and 2 Zn at 2.43 and 2.44 Å", "Zn": "3 B (1 at 2.24 and 2 at 2.67 Å) and 11 Ni at 2.39 to 2.88 Å [1 more B at 2.94 Å]", "B1": "7 Ni (1 at 1.94, 4 at 2.07 and 2 at 2.19 Å) and 1 Zn at 2.24 Å", "B2": "7 Ni at 1.95 to 2.31 Å and 1 Zn at 2.67 Å"}, "lowest_mixture_of_other_formulas": [{"formula": "Ni2B", "space_group": "I4/mcm", "share_of_atoms": 0.6, "formation_energy_eV_per_atom": -0.288, "structure_is_from": "the Materials Project"}, {"formula": "Ni3ZnB2", "space_group": "C2/m", "share_of_atoms": 0.2, "formation_energy_eV_per_atom": -0.29, "structure_is_from": "the Materials Project"}, {"formula": "Ni3Zn2B", "space_group": "C2/m", "share_of_atoms": 0.2, "formation_energy_eV_per_atom": -0.283, "structure_is_from": "OQMD"}], "energy_above_that_mixture_meV_per_atom": 83}, "structure": {"cell": {"a": 7.874, "b": 9.395, "c": 5.152}, "sites": [["Ni", "4a", 0, 0.0154, 0], ["Ni", "4a", 0, 0.2273, 0.3089], ["Ni", "8b", 0.1652, 0.461, 0.4295], ["Ni", "8b", 0.2389, 0.2968, 0.0609], ["Zn", "4a", 0, 0.2856, 0.7603], ["B", "4a", 0, 0.4092, 0.1321], ["B", "8b", 0.1899, 0.1012, 0.2336]], "relaxed_in": "r²SCAN", "before_relaxation": {"source": "a calculated one from the Alexandria database", "space_group": "Cmc2_1", "cell": {"a": 7.976, "b": 9.478, "c": 5.187}, "sites": [["Ni", "4a", 0, 0.0173, 0], ["Ni", "4a", 0, 0.2273, 0.314], ["Ni", "8b", 0.1652, 0.4614, 0.4371], ["Ni", "8b", 0.2401, 0.2974, 0.0687], ["Zn", "4a", 0, 0.2846, 0.7696], ["B", "4a", 0, 0.4099, 0.1403], ["B", "8b", 0.1891, 0.1009, 0.2404]]}}, "notes_on_the_results": {"notes": ["The formation energy is relative to ferromagnetic fcc Ni, hcp Zn and α-rhombohedral B.", "No lower state came from starting with parallel or opposed spins."]}, "run_times": {"relaxation_and_ground_state": ["The learned potential PET-OMat, first guess at the structure, which DFT may not use (20 atoms): 8 s on 4 vCPUs (Intel Xeon).", "r²SCAN single point, 4 runs (20 atoms): from 34 s (48 k-points, spin-polarised) to 42 s (192 k-points, light settings) on 4 vCPUs (Intel Xeon), summing to 2.6 min.", "r²SCAN single point, 9 runs: from 25 s (20 atoms, 480 k-points) to 2.0 min (40 atoms, 96 k-points, spin-polarised, light settings) on 16 vCPUs (Intel Xeon), summing to 8.4 min.", "r²SCAN relaxation (20 atoms, 192 k-points, 6 steps): 30 s on 16 vCPUs (Intel Xeon).", "r²SCAN single point with band energies (20 atoms, 240 k-points, bands at 222 k-points): 40 s on 16 vCPUs (Intel Xeon).", "Together these used 2.7 vCPU-hours."]}}